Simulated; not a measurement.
{"formula": "SrMgSnSe4", "space_group": "Fdd2", "property": "relaxed structure and ground state", "method": {"name": "MS2", "program": "VASP 6.6.1", "in_general": "The crystal is relaxed with density functional theory in VASP, a plane-wave PAW code, using MS2, a meta-GGA functional, with spin. DFT starts from a learned potential's guess (PET-MAD or PET-OMat) where that lies near the starting structure, and from the starting structure too where the guess goes far. A few collinear magnetic orders are tried wherever a moment survives, and the relaxation keeps the starting symmetry unless such an order lowers it. All this is at 0 K, for perfectly ordered crystals, without zero-point energy, spin–orbit coupling, a Hubbard U or long-range dispersion forces. VASP gives the energies, forces and stresses, and our own optimiser moves the atoms and the cell, with the stress corrected for the finite cutoff. In our tests, runs on one structure settled in states up to 0.17 eV per atom apart, and volumes were up to 8% too small."}, "values": {"volume_Å3_per_atom": 28.87, "density_g_per_cm3": 4.49, "formation_energy_eV_per_atom": -1.189, "band_gap_eV": 2.36, "least_direct_gap_eV": 2.36, "magnetic_order": "none"}, "structure": {"cell": {"a": 21.819, "b": 22.066, "c": 13.434}, "sites": [["Sr", "8a", 0, 0, 0], ["Sr", "8a", 0, 0, 0.4958], ["Sr", "16b", 0.0018, 0.2472, 0.9974], ["Mg", "16b", 0.0731, 0.3745, 0.2827], ["Mg", "16b", 0.1125, 0.3765, 0.7498], ["Sn", "16b", 0.0699, 0.1254, 0.2072], ["Sn", "16b", 0.1151, 0.1243, 0.747], ["Se", "16b", 0.0319, 0.123, 0.8767], ["Se", "16b", 0.0322, 0.3758, 0.6138], ["Se", "16b", 0.0369, 0.3741, 0.1019], ["Se", "16b", 0.0391, 0.127, 0.3881], ["Se", "16b", 0.1233, 0.2139, 0.6284], ["Se", "16b", 0.124, 0.037, 0.6238], ["Se", "16b", 0.1243, 0.0356, 0.1283], ["Se", "16b", 0.1242, 0.214, 0.1247]], "relaxed_in": "MS2", "starting_structure": "a measured one from the Crystallography Open Database", "before_relaxation": {"space_group": "Fdd2", "cell": {"a": 21.76, "b": 21.858, "c": 13.406}, "sites": [["Sr", "8a", 0, 0, 0], ["Sr", "8a", 0, 0, 0.4958], ["Sr", "16b", 0.002, 0.2473, 0.9963], ["Mg", "16b", 0.0738, 0.3746, 0.2809], ["Mg", "16b", 0.1118, 0.3765, 0.7493], ["Sn", "16b", 0.0693, 0.1251, 0.2063], ["Sn", "16b", 0.1148, 0.1246, 0.7467], ["Se", "16b", 0.0317, 0.1232, 0.875], ["Se", "16b", 0.0323, 0.3758, 0.614], ["Se", "16b", 0.0377, 0.3743, 0.1014], ["Se", "16b", 0.0395, 0.1267, 0.3861], ["Se", "16b", 0.1225, 0.2146, 0.6289], ["Se", "16b", 0.1234, 0.037, 0.6249], ["Se", "16b", 0.1241, 0.0352, 0.1288], ["Se", "16b", 0.1236, 0.2144, 0.1262]]}}, "measured": ["Measured at an unlisted temperature: a = 21.760 Å, b = 21.858 Å and c = 13.406 Å (Assoud et al., Chemistry of Materials, 2004; COD 4000405). The relaxed volume is 1.4% larger. In the measured cell, the relaxed fractional coordinates put every atom within 0.03 Å of its measured place."], "notes_on_the_results": {"notes": ["Relaxed SrMgSnSe₄: space group Fdd2, 56 atoms in the primitive cell, 28.87 Å³ per atom, 4.49 g/cm³", "Neighbours: Sr1, Sr2 and Sr3 have 8 Se at 3.22 to 3.36 Å. Mg1 and Mg2 have 4 Se at 2.53 to 2.62 Å [MgSe₄, with angles of 97 to 127°]. Sn1 and Sn2 have 4 Se at 2.52 to 2.56 Å [SnSe₄, with angles of 100 to 122°]. Se1, Se2, Se3, Se4, Se5, Se6, Se7 and Se8 have 1 Sn at 2.52 to 2.56 Å, 1 Mg at 2.53 to 2.62 Å and 2 Sr at 3.22 to 3.36 Å. The shortest Mg–Sn distance is 3.31 Å.", "Formation energy: −1.189 eV per atom, from fcc Sr (space group Fm-3m), hcp Mg (space group P6_3/mmc), white Sn (space group I4_1/amd; MS2 puts this form 43 meV per atom lower than grey Sn) and trigonal Se (space group P3_121).", "Magnetism: no moments survive from a start with parallel spins.", "Band gap (MS2): 2.36 eV, direct, at Γ."]}, "run_times": {"this_calculation": ["The learned potential PET-MAD, first guess at the structure, which DFT may not use (56 atoms): 12 s on 4 vCPUs (Intel Xeon).", "VASP, MS2 single point, 2 runs (56 atoms): 31 min (16 k-points) and 36 min (4 k-points, spin-polarised, light settings) on 16 vCPUs (Intel Xeon).", "The learned potential PET-OMat, finite-difference Hessian to precondition DFT's relaxation (56 atoms): 14 s on 4 vCPUs (Intel Xeon).", "VASP, MS2 relaxation (56 atoms, 4 k-points, 3 steps): 59 min on 16 vCPUs (Intel Xeon).", "VASP, MS2 single point with band energies (56 atoms, 9 k-points, bands at 16 k-points): 46 min on 16 vCPUs (AMD EPYC).", "Together these used 46 vCPU-hours."]}}